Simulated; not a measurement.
{"formula": "Ti5FeSb2", "space_group": "I4/mcm", "property": "magnetic moments under pressure", "method": {"name": "r²SCAN, from cells of slightly less and more volume with the shape and atoms relaxed, at 0 K", "program": "dft", "known_error": "In our tests of r²SCAN on three strongly magnetic metals, the net moment's fall with pressure was within 12% of the measured one in two of them, but three times too small in YFe₂, and in 29 crystals whose d ln m/d ln V was 1 or more, another meta-GGA found no magnetic order in half, and typically differed by a factor of two in the rest."}, "notes": ["The values leave out spin–orbit coupling.", "The remaining notes are on the crystal's structure and ground state.", "r²SCAN puts the magnetic metals Cr, Fe and Co too low in energy beside many of their compounds, so one that has been made can seem unstable, most of all where that element is among its competing phases.", "r²SCAN can give a metal moments that are too large, or that the real one lacks, and can choose the wrong order."], "caution": "The crystal's structure or ground state is in some doubt; see the notes after the results.", "structure": {"cell": {"a": 10.438, "c": 5.104}, "sites": [["Ti", "4b", 0, 0.5, 0.25], ["Ti", "16k", 0.0725, 0.2064, 0], ["Fe", "4a", 0, 0, 0.25], ["Sb", "8h", 0.1636, 0.6636, 0]], "relaxed_in": "r²SCAN", "starting_structure": "a calculated one from the Materials Project"}, "values": {"log_moment_slope_with_log_volume": 1.6, "hydrostatic_bulk_modulus_GPa": 122}, "ground_state": {"method": "r²SCAN", "program": "dft", "energy_above_hull_meV_per_atom": 31, "magnetic_order": "ferromagnetic", "kind_of_order_is_decided_in_this_method": false}, "notes_on_the_results": {"notes": ["With 2% less and more volume (steps of 0.02 in ln V), and the shape and atoms relaxed, in the same magnetic order, the pressure changes by +2.56 and −2.34 GPa, which is a bulk modulus of 122 GPa. Each 1% of volume changes a by 0.30% and c by 0.39%.", "The integral of the spin density's size, which is 0.45 μB per atom, changes by −3.23% when squeezed and by +3.16% when stretched, so d ln m/d ln V is 1.60. The net moment changes by −0.064 and +0.061 μB per formula unit.", "The remaining notes are on the crystal's structure and ground state.", "The magnetic order is undecided, since the lowest states are too close to rank with confidence."]}, "run_times": {"this_property": ["r²SCAN relaxation in a fixed cell, 5 runs (16 atoms, 320 k-points, spin-polarised): from 31 s (1 step) to 60 s (3 steps) on 16 vCPUs (AMD EPYC), summing to 3.6 min."]}}